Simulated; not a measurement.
{"formula": "CoNi2Ga4", "space_group": "I4/mmm", "property": "plasma frequency and Fermi velocity", "method": {"name": "r²SCAN", "program": "The DFT code and BoltzTraP2 26.3.1", "known_error": "In our tests on 28 metals, its plasma frequencies missed the measured ones by 13% in the median and were mostly too high, most of all in the magnets Fe and FeSn, at 1.7 and 2.6 times the measured."}, "notes": ["BoltzTraP2 interpolated the bands from 196 irreducible k-points. The sums over the Fermi surface are at 300 K, without spin–orbit coupling. The plasma frequency is Drude's, unscreened. All electrons are taken to have one mean free path λ, which isn't calculated. Correlations that make electrons heavier are left out.", "These are the figures of the magnetic order that is given, and can change much with that order.", "The remaining notes are on the crystal's structure and ground state.", "r²SCAN puts the magnetic metals Cr, Fe and Co too low in energy beside many of their compounds, so one that has been made can seem unstable, most of all where that element is among its competing phases.", "r²SCAN can give a metal moments that are too large, or that the real one lacks, and can choose the wrong order."], "values": {"plasma_frequency_eV": 5.98, "rms_fermi_velocity_1e5_m_per_s": 6.75, "resistivity_times_mean_free_path_1e-16_ohm_m2": 9.91, "lowest_plasma_frequency_eV": 5.74, "highest_plasma_frequency_eV": 6.44, "resistivity_times_mean_free_path_along_best_axis_1e-16_ohm_m2": 8.53, "resistivity_times_mean_free_path_along_worst_axis_1e-16_ohm_m2": 10.8, "spin_polarisation_of_current_percent": 23}, "structure": {"cell": {"a": 5.611, "c": 5.864}, "sites": [["Co", "2a", 0, 0, 0], ["Ni", "4c", 0, 0.5, 0], ["Ga", "8f", 0.25, 0.25, 0.25]], "relaxed_in": "r²SCAN", "starting_structure": "a calculated one from the Alexandria database"}, "ground_state": {"method": "r²SCAN", "program": "dft", "energy_above_hull_meV_per_atom": 84, "magnetic_order": "ferromagnetic"}, "notes_on_the_results": {"notes": ["The plasma frequency is 5.74 eV in the ab plane and 6.44 along c, with a root mean square of 5.98.", "The resistivity times λ is 10.8 × 10⁻¹⁶ Ω m² in the ab plane and 8.53 along c, with a harmonic mean of 9.91.", "The mean plasma frequency is 4.70 eV for the majority spin and 3.71 eV for the minority spin, which add in squares. In these sums the two spins have 0.18 and 0.22 states per eV and atom, with root-mean-square velocities of 7.92 and 5.62 × 10⁵ m/s. With one relaxation time, the current's spin polarisation is 23%, in favour of the majority spin."]}, "run_times": {"this_property": ["r²SCAN single point with band energies, 3 runs (7 atoms, 1,536 k-points, spin-polarised): from 8 s (bands at 94 k-points) to 16 s (bands at 196 k-points) on 16 vCPUs (AMD EPYC), summing to 35 s.", "BoltzTraP2, band interpolation and Boltzmann transport, 2 runs (7 atoms, 7 bands): 16 s (196 irreducible k-points) and 17 s (94 irreducible k-points) on 4 vCPUs (Intel Xeon).", "Together these used 12 vCPU-minutes."]}}